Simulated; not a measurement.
{"formula": "SrSn2Se4", "space_group": "Fdd2", "property": "relaxed structure and ground state", "method": {"name": "r²SCAN0", "program": "dft", "in_general": "The crystal is relaxed with density functional theory in a plane-wave PAW code, using r²SCAN0, a hybrid of r²SCAN with a quarter of exact exchange, with spin. DFT starts from a learned potential's guess (PET-MAD or PET-OMat) where that lies near the starting structure, and from the starting structure too where the guess goes far. A few collinear magnetic orders are tried wherever a moment survives, and the relaxation keeps the starting symmetry unless such an order lowers it. All this is at 0 K, for perfectly ordered crystals, without zero-point energy, spin–orbit coupling, a Hubbard U or long-range dispersion forces. Here r²SCAN relaxes each crystal first and searches its magnetic orders. r²SCAN0 then relaxes it again on a coarser k-mesh, and its energy is corrected to the usual mesh by the change that r²SCAN shows between the two. In HSE06, where we tested it, that leaves an error of about 2 meV per atom in an insulator, and up to 20 in a metal. Where both functionals give a crystal no moments and a gap of over 0.15 eV, and r²SCAN shows that the coarser mesh displaces its structure, that is corrected in the same way.", "caveats": ["Here k is in the reciprocal axes of the conventional cell. r²SCAN0 is meant for wide gaps. In our tests, those that it put under 5 eV were 0.8 eV too wide on average."]}, "values": {"volume_Å3_per_atom": 31.21, "density_g_per_cm3": 4.87, "formation_energy_eV_per_atom": -0.999, "band_gap_eV": 2.92, "least_direct_gap_eV": 2.94, "magnetic_order": "none"}, "structure": {"cell": {"a": 21.264, "b": 21.124, "c": 15.565}, "sites": [["Sr", "8a", 0, 0, 0], ["Sr", "8a", 0, 0, 0.4663], ["Sr", "16b", 0.0036, 0.2469, 0.993], ["Sn", "16b", 0.0552, 0.1253, 0.1893], ["Sn", "16b", 0.0793, 0.3753, 0.2815], ["Sn", "16b", 0.1067, 0.3739, 0.7858], ["Sn", "16b", 0.1154, 0.1257, 0.7566], ["Se", "16b", 0.0365, 0.3746, 0.5897], ["Se", "16b", 0.0311, 0.1232, 0.8712], ["Se", "16b", 0.0161, 0.1268, 0.3419], ["Se", "16b", 0.0276, 0.3792, 0.0716], ["Se", "16b", 0.1101, 0.2199, 0.6559], ["Se", "16b", 0.1128, 0.0317, 0.656], ["Se", "16b", 0.1211, 0.2183, 0.1407], ["Se", "16b", 0.1212, 0.0318, 0.1424]], "relaxed_in": "r²SCAN0", "starting_structure": "a measured one from the Crystallography Open Database", "before_relaxation": {"space_group": "Fdd2", "cell": {"a": 21.892, "b": 21.893, "c": 13.547}, "sites": [["Sr", "8a", 0, 0, 0], ["Sr", "8a", 0, 0, 0.4948], ["Sr", "16b", 0.0018, 0.2473, 0.9958], ["Sn", "16b", 0.0683, 0.1254, 0.2067], ["Sn", "16b", 0.0741, 0.3748, 0.2785], ["Sn", "16b", 0.1127, 0.3761, 0.7489], ["Sn", "16b", 0.114, 0.1246, 0.7488], ["Se", "16b", 0.0317, 0.3755, 0.6107], ["Se", "16b", 0.0337, 0.1231, 0.8794], ["Se", "16b", 0.0359, 0.127, 0.3844], ["Se", "16b", 0.0369, 0.3743, 0.0979], ["Se", "16b", 0.1205, 0.2153, 0.6332], ["Se", "16b", 0.121, 0.0355, 0.6299], ["Se", "16b", 0.1222, 0.2156, 0.1301], ["Se", "16b", 0.1227, 0.034, 0.1329]]}}, "measured": ["The calculation began from the structure of COD 4000406 (Assoud et al., Chemistry of Materials, 2004, doi:10.1021/cm0499242)."], "notes_on_the_results": {"notes": ["Relaxed SrSn₂Se₄: space group Fdd2, 56 atoms in the primitive cell, 31.21 Å³ per atom, 4.87 g/cm³", "Neighbours: Sr1 and Sr3 have 8 Se at 3.09 to 3.58 Å [SrSe₈ triangular dodecahedron]. Sr2 has 8 Se (6 at 3.09 to 3.32 and 2 at 3.86 Å). Sn1 and Sn4 have 4 Se at 2.49 to 2.54 Å [SnSe₄ tetrahedron, angles 102 to 118°]. Sn2 and Sn3 have 4 Se (3 at 2.73 to 2.85 and 1 at 3.40 to 3.45 Å) [SnSe₄, with angles of 82 to 136°; more Se from 3.68 Å]. Se1 and Se4 have 2 Sn (1 at 2.49 and 1 at 3.40 to 3.45 Å) and 2 Sr at 3.09 to 3.10 Å. Se2, Se3, Se7 and Se8 have 2 Sn at 2.52 to 2.83 Å (81 to 104° apart) and 2 Sr at 3.28 to 3.58 Å. Se5 has 2 Sn at 2.54 and 2.85 Å (81° apart) and 2 Sr at 3.18 and 3.57 Å. Se6 has 2 Sn at 2.53 and 2.78 Å (82° apart) and 2 Sr at 3.23 and 3.86 Å. The shortest Sn–Sn distance is 3.47 Å and Sr–Sn 3.90 Å.", "DFT ends in this structure both from the starting structure and from a learned potential's guess. Those two relaxations were in r²SCAN, from whose result r²SCAN0 went on.", "Formation energy: −0.999 eV per atom, from fcc Sr (space group Fm-3m, ferromagnetic in the lowest state that our search found in r²SCAN0, unlike the real metal), grey Sn (space group Fd-3m) and trigonal Se (space group P3_121).", "Magnetism: no moments.", "r²SCAN had relaxed the crystal to 31.23 Å³ per atom.", "Band gap (r²SCAN0): 2.92 eV, indirect, from a point near k = (0.22, 0.06, 0.26) to a point near k = (0, 0, 0.34). At their nearest, the two edges' k-points lie 0.08 Å⁻¹ apart. The least direct gap is 2.94 eV, at a point near k = (0.11, 0, 0.28). On this structure r²SCAN's gap is 1.71 eV, and its least direct gap is 1.72 eV. Here k is in the reciprocal axes of the conventional cell. r²SCAN0 is meant for wide gaps. In our tests, those that it put under 5 eV were 0.8 eV too wide on average."]}, "run_times": {"this_calculation": ["The learned potential PET-MAD, first guess at the structure, which DFT may not use (56 atoms): 29 s on 4 vCPUs (AMD EPYC).", "r²SCAN single point, 4 runs (56 atoms): from 37 s to 1.7 min (both of those: 2×2×2 k-mesh, spin-polarised) on 16 vCPUs (AMD EPYC), summing to 4.5 min.", "r²SCAN single point (56 atoms, 2 k-points): 24 s on 4 vCPUs (AMD EPYC).", "r²SCAN relaxation, 3 runs (56 atoms, 2×2×2 k-mesh): from 22 s (2 steps) to 2.1 min (9 steps) on 16 vCPUs, summing to 4.2 min.", "r²SCAN0 relaxation (56 atoms, 2 k-points, 8 steps): 3.6 min on 32 vCPUs (AMD EPYC).", "r²SCAN single point with band energies, 4 runs (56 atoms, 2×2×2 k-mesh): from 74 s (bands at 13 k-points) to 2.3 min (bands at 30 k-points) on 16 vCPUs (AMD EPYC), summing to 7.3 min.", "r²SCAN0 single point with band energies (56 atoms, 4 k-points, bands at 3 k-points): 5.8 min on 32 vCPUs (AMD EPYC).", "Together these used 9.3 vCPU-hours."]}}